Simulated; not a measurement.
{"formula": "ZrCuAu", "space_group": "I4mm", "property": "electric field gradients and quadrupole couplings", "method": {"name": "r²SCAN", "program": "dft", "known_error": "These runs use the DFT code's usual PAW data, as the ground state did."}, "notes": ["The gradients are for atoms at rest. Vzz is the tensor's principal value of largest size. A coupling is the size of eQVzz/h, for the isotope's tabulated quadrupole moment Q (Stone, IAEA, INDC(NDS)-0833, 2021).", "Spin–orbit coupling is left out, which can move the gradients at and beside Au. In our tests it moved some heavy elements' by next to nothing, and Bi's in Bi₂Se₃ by over half.", "The gradients are those of the magnetic state, whose order, uneven filling of the orbitals or slight distortion can give a site a gradient or an asymmetry that the structure's symmetry forbids. Where it makes a site's atoms differ, the largest is given. An NQR line leaves out the hyperfine field of that order, which would split it."], "caution": "Some of these results are doubtful; see the notes after them.", "structure": {"cell": {"a": 3.435, "c": 8.697}, "sites": [["Zr", "2a", 0, 0, 0], ["Cu", "2a", 0, 0, 0.3313], ["Au", "2a", 0, 0, 0.6784]], "relaxed_in": "r²SCAN", "starting_structure": "a calculated one from the Open Quantum Materials Database"}, "values": {"sites": {"Zr": {"Vzz_1e21_V_per_m2": 1.69, "asymmetry": 0.0, "isotope": "91Zr", "quadrupole_coupling_size_MHz": 7.19, "highest_NQR_line_MHz": 2.16}, "Cu": {"Vzz_1e21_V_per_m2": 1.38, "asymmetry": 0.0, "isotope": "63Cu", "quadrupole_coupling_size_MHz": 7.35, "highest_NQR_line_MHz": 3.67}, "Au": {"Vzz_1e21_V_per_m2": -3.77, "asymmetry": 0.0, "Vzz_axis": "along c (along its bonds to Cu and Zr)", "isotope": "197Au", "quadrupole_coupling_size_MHz": 49.9, "highest_NQR_line_MHz": 24.9}}}, "ground_state": {"method": "r²SCAN", "program": "dft", "energy_above_hull_meV_per_atom": 61, "magnetic_order": "antiferromagnetic", "kind_of_order_is_decided_in_this_method": false}, "notes_on_the_results": {"notes": ["By Löwdin's projections in the DFT code, Au's d orbitals hold 9.55 electrons, and dxy + dx²−y² − (dxz + dyz)/2 − dz² is +0.07, with z along the axis of Vzz. These counts move charge from anions to cations, so they compare only between sites with like neighbours, and to about 0.03 electron. A positive imbalance makes Vzz more positive, but uneven p orbitals, which aren't counted, often outweigh it.", "The gradient at Au is less sure than the known error says. Those of linear gold(I) were 11 to 38% too small, and those of square-planar gold(III) up to 1.9 mm/s off, most of all where the measured one is near zero.", "At Zr and Cu, a coarser mesh of k-points may change the gradient by up to a quarter, or by 0.04 × 10²¹ V/m² where it is small.", "The remaining notes are on the crystal's structure and ground state.", "The magnetic order is undecided, since the lowest states are too close to rank with confidence. DFT often gives a metal weak moments that the real one lacks, so this one's may not be real."]}, "run_times": {"this_property": ["r²SCAN single point with electric field gradients (6 atoms, 3,888 k-points, spin-polarised): 62 s on 16 vCPUs (Intel Xeon).", "r²SCAN single point with electric field gradients on a coarser k-mesh as a check (6 atoms, 1,690 k-points, spin-polarised): 51 s on 4 vCPUs (Intel Xeon).", "r²SCAN single point (6 atoms, 2,000 k-points, spin-polarised): 88 s on 16 vCPUs (AMD EPYC).", "Together these used 43 vCPU-minutes."]}}